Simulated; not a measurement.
{"formula": "Y4Cu3Ga", "space_group": "R-3m", "property": "optical response and colour of a metal", "method": {"name": "r²SCAN", "program": "dft", "known_error": "In our tests on 21 metals, its reflectance near 633 nm missed the measured one by 4 percentage points in the median, but by 19 to 28 in copper, TiN and AuAl₂, and in an earlier test by 38 in VN."}, "notes": ["The spectrum is that of independent particles, without local fields or spin–orbit coupling. The free electrons' damping isn't calculated, but taken as 0.1 eV. The transitions between bands are smeared by 0.1 eV, and their lifetimes, which would smooth peaks and dips, are left out.", "A reflectance is a flat surface's at normal incidence, and the colour is that of its mirror reflection in daylight. They and ε are means over polarisations. The film is free-standing and has that mean ε, and the sunlight is AM1.5G. The sphere is far smaller than the wavelength, and a value for a range is a mean over photon energy. The dip is the lowest clear local minimum from 390 to 750 nm, and its place is only rough.", "r²SCAN puts the filled d bands of Cu too high, so any transitions from them begin too low, in a true metal by some tenths of an eV.", "The lowest plasmon is taken as the first energy at which ε₁ rises through zero with an ε₂ under 2, or under 5 if that zero is sharp. The strongest peak of energy loss can lie far higher. Over 8 eV ε₁ often grazes zero, so the plasmon can be many eV wide, and another zero could have counted. Its energy hasn't been tested against measurement."], "values": {"unscreened_plasma_energy_of_free_electrons_eV": 3.78, "least_unscreened_plasma_energy_over_polarisations_eV": 3.72, "polarisation_of_plasmon_and_onset": "none, as they are those of the mean ε", "lowest_plasmon_eV": 12.37, "interband_onset_eV": null, "reflectance_percent": {"450 nm": 41, "550 nm": 42, "633 nm": 45, "650 nm": 46}, "permittivity_at_633_nm": {"ε1": -0.2, "ε2": 12}, "dip_in_reflectance": {"wavelength_nm": 500, "reflectance_percent": 39}, "interband_ε2": {"0.5 eV": 64, "0.75 eV": 37, "1 eV": 22, "1.25 eV": 16, "1.5 eV": 12, "2 eV": 12, "3 eV": 11, "5 eV": 7.9}, "plasmonic_quality_−ε1/ε2_at_633_nm": 0.02, "colour_CIELAB": {"L*": 71, "a*": 3, "b*": 2, "C*": 4}, "sunlight_absorbed_by_an_opaque_piece_percent": 45, "daylight_through_a_10_nm_film_percent": 38, "width_of_hyperbolic_range_eV": 0.0, "absorption_of_a_small_sphere_in_water_um2_per_um3": {"400 to 700 nm": 19, "700 to 1350 nm": 8.9}, "mean_interband_ε2_from_800_to_2500_nm": 27}, "structure": {"cell": {"a": 4.934, "c": 24.27}, "sites": [["Y", "6c", 0, 0, 0.1225], ["Y", "6c", 0, 0, 0.3728], ["Cu", "3a", 0, 0, 0], ["Cu", "6c", 0, 0, 0.2488], ["Ga", "3b", 0, 0, 0.5]], "relaxed_in": "r²SCAN", "starting_structure": "a calculated one from the Alexandria database"}, "ground_state": {"method": "r²SCAN", "program": "dft", "energy_above_hull_meV_per_atom": 39, "magnetic_order": "none"}, "notes_on_the_results": {"notes": ["The free electrons' plasma energy is 3.78 eV (3.7 across c and 3.9 along c). The mean ε₁ first rises through zero at 2.01 eV, but with an ε₂ of 12 that is too damped to count as a plasmon. The lowest zero that is sharp, or has little loss, is the plasmon at 12.37 eV.", "The mean ε₂ of the transitions between bands is already over 1 at 0.3 eV, the lowest energy that is looked at, so no onset is given. A clear window, in which it stays under 1 just above the plasmon, is looked for only where the plasmon lies under 5 eV.", "At 633 nm, by axis, ε is −0.58 + 12i across c and 0.57 + 12i along c.", "The absorption of a small sphere of it in water has no strong, clear peak between 0.5 and 5 eV, but rises to 67 μm² per μm³ by 5 eV. The sphere's plasmon needs ε₁ near −3.5 and a small ε₂.", "From 1.86 eV to 2.08 eV, ε₁ is negative for one polarisation and positive for another. But to count as hyperbolic it has to be larger in size than ε₂ in both, and no such range is 0.05 eV wide. Within that stretch it comes nearest at 1.96 eV, where ε is −0.58 + 12i across c and 0.58 + 12i along c."]}, "run_times": {"this_property": ["r²SCAN single point with independent-particle optics (8 atoms, 392 k-points, 127 bands, k·p interpolation between the k-points): 81 s on 4 vCPUs (AMD EPYC)."]}}